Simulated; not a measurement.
{"film": "amorphous InGaZnO₄ of low density (5.24 g/cm³)", "defect": "an added O₂ molecule", "series": "O₂ molecules in amorphous InGaZnO₄ of low density (5.24 g/cm³), from site to site", "method": "Plane-wave PAW DFT in our DFT code, at the one k-point (¼, ¼, ¼) and at the film's own fixed lattice. r²SCAN found the structures, with the middle of a smooth cutoff at 330 eV in the searches and then at 540 eV. HSE06, DD-PBE0 and HISS are single points at those structures, at 510 eV. DD-PBE0 has 1/ε∞ = 0.307 of exact exchange, by the film's calculated ε∞, and HISS is a double range-separated hybrid. An even number of electrons was relaxed without spin, and then tested for a lower magnetic state in r²SCAN, but not in the hybrids. \"HSE06, relaxed\" is no single point, but has each structure converged again in HSE06. At each charge DFT relaxed starting structures about the site. Where a first round of those gave a form of the wanted sort, with an even number of electrons, a learned potential proposed more. The lowest form of that sort was taken, which needn't be the lowest in the cell. Where hops were searched, it then settled, step by step, into any lower minimum that it reaches with its charge kept, either over less than 0.2 eV or, if that minimum is no hop away, by a way no higher than its lowest hop. The film wasn't annealed about it. The two added O stay bonded: as a molecule at 0, a superoxide at −1 and a peroxide at −2. Unlike other even forms, the molecule was relaxed with spin, as a triplet, and has to keep at least 1.4 of its spin of 2 on its own atoms. Two separate added O may lie lower, and so may the charge −4, as two oxide ions. The first starts lay within about 3.5 Å of the chosen O, and were followed wherever they relaxed to. No dispersion correction was added, which would lower a molecule's energy in the film. Its turning and rattling are treated as harmonic vibrations, which is crude in a wide void. A formation energy has the Fermi level at the same method's conduction edge, counts O from ½O₂ at rest, and has Kumagai and Oba's correction for a charge's images. A level (q/q′) is the Fermi level at which those charges' lowest forms tie. Unless they say otherwise, levels are counted from the same method's conduction edge in the perfect cell, with its atoms at rest, so a positive one is in the band. The valence edge is that cell's highest filled level, and a level under it means that the holes would rather be in the band. Two charges' forms may lie at different places, and what is calculated from both then includes the energy of that move. The edges are from a 2×2×2 mesh through Γ. Electrons that spread over more than a quarter of the atoms are the band's, and give no value. Atoms' charges and spins, lengths and harmonic wavenumbers are r²SCAN's, the last with all but the defect's own atoms held. A free energy adds the ideal gases, those atoms' modes and an O₂'s spin states, less the chosen O's three modes for each O of the film that those atoms include or replace, and no other change in the film's vibrations or edges. To see whether the glass itself had relaxed, each of r²SCAN's forms was undone and relaxed, which can miss a gain. A form one hop away wasn't, and may include one. It's the end of a hop that was recorded, and others may end lower. In, Ga and Zn count as bonded to O, F or N within 2.65, 2.35 and 2.5 Å, and to Cl within 0.35 more. Two anions are bonded within 2.1 Å, or 2.3 with Cl. A metal's count of O leaves out an added O₂. Its bond to O is broken or made if it passes that length by 0.15 Å on both sides. Coordinates are in Å from the middle of the defect's anions, or from the O that has most of a lone hole, as are a form's distances to the chosen site and to other forms. The film's change leaves out any atom that is added or taken out, with its bonds.", "film's_making": "The film is modelled by 8 cubic, periodic and stoichiometric cells of 168 atoms, with no surface and no hydrogen of their own. A learned potential cooled each from a melt, at 10 K/ps from 1,900 to 700 K, in a swollen box that it then released, which left it less dense, with wider voids. r²SCAN relaxed the cells to zero pressure, though a cube keeps a shear stress of about 1 GPa, and aged them: it put a vacancy (neutral, and +2) or a proton at each O, or a hydride beside each metal atom, relaxed, undid that and relaxed again, and kept any form that was over 0.04 eV lower with no O–O or metal–metal bond. A wider search can still find lower ones. A sputtered or ALD film isn't made so, and its structure may differ.", "known_errors": "At 30 sites of ten such defects in three compositions, r²SCAN's search was repeated with up to twice the starts and other random shakes. Of their 55 forms, 51 kept their energy within 0.05 eV. The other four differed by 0.3 to 0.5 eV (20 to 35% of r²SCAN's mean gap), two each way, so a search can miss a lower form. In cells four times as large, relaxed again in r²SCAN at the lower cutoff and with no new search, 55 formation energies moved by 0.13 eV, and 39 levels by 0.12 (root mean squares; both about 9% of that gap). Those of charged added O, of two holes and of two trapped electrons moved by up to 0.5. At the same structures, 16 r²SCAN levels differed in VASP by 0.04 eV, and 47 formation energies by 0.08 (root mean squares; 3 and 6% of that gap). From each method's conduction edge, 27 two-electron levels of added O, and of N, F or Cl in an O's place, lay on average 0.60 eV higher in r²SCAN than in the RPA with G₀W₀'s edge, and 0.42 higher in HSE06 (20 and 14% of G₀W₀'s gap). DD-PBE0's and HISS's differed from the RPA's by 2 and 4% of it (root mean squares).", "lab_check": "No energy or level of this defect in an amorphous film was compared with a measurement, so those and their trends with composition are unchecked. We found no sound measured energy of a peroxide of In, Ga or Zn. In crystals, the enthalpies of making Li₂O₂, SrO₂ and BaO₂ from their metals' oxides and O₂ were compared with measured ones, at 298 K and with r²SCAN's harmonic modes. HSE06's were too high by 0.29 eV for each added O (a root mean square; 49% of their size), which misses our bar of 0.2 eV, DD-PBE0's by 49%, HISS's by 41% and r²SCAN's by 27%. HSE06's changes between metals were off by 17% of the measured changes, within our bar of 50%. HSE06's gap of amorphous InGaZnO₄ is 21% under measured ones, and DD-PBE0's and HISS's are 8 to 9% over.", "cell": {"atoms": "In24 Ga24 Zn24 O96", "side_Å": 13.11, "film's_density_g/cm³": 5.24}, "site": "cell 2, site 76, an O that was chosen beside its cell's widest void", "cell's_gap_eV": {"r²SCAN": 1.27, "HSE06": 2.42, "DD-PBE0": 3.67, "HISS": 3.29, "HSE06, relaxed": 2.49}, "calculated_static_permittivity_in_the_correction": 10.0, "charges": [{"charge": "0", "starting_structures": "28", "it_is": "a triplet O₂ molecule", "bonds": ["O–O at 1.207 Å"], "its_anions": [{"atom": "O", "its_metals_(and_how_many_O_each_has)": "none", "Bader_charge_e": -0.02, "spin": 0.95}, {"atom": "O", "its_metals_(and_how_many_O_each_has)": "none", "Bader_charge_e": -0.04, "spin": 0.94}], "from_the_chosen_site_Å": 3.04, "film's_change": {"furthest_move": "O by 0.04 Å"}, "atoms_within_3.5_Å_xyz": "O 0.34 -0.48 -0.12; O -0.34 0.48 0.12; O -2.31 -0.19 -1.91; O -0.01 -0.76 2.96; In -1.45 0.68 2.65; O 2.00 1.62 -1.72; In 2.79 -0.24 -1.42; O -1.91 -2.70 -0.47; O -0.30 2.33 2.55; O 2.83 -1.98 -0.34; O 0.73 -0.34 -3.38", "its_own_atoms'_wavenumbers_cm⁻¹": [1573, 155, 126, 99, 66, 66], "formation_energy_eV": {"r²SCAN": -0.11, "HSE06": 0.18, "DD-PBE0": 0.16, "HISS": 0.11, "HSE06, relaxed": 0.17}, "to_add_for_a_free_energy_eV": {"against": "0.2 bar of O₂", "100 °C": 0.56, "250 °C": 0.76}}, {"charge": "−1", "starting_structures": "14", "it_is": "a superoxide ion", "bonds": ["O–O at 1.323 Å"], "its_anions": [{"atom": "O", "its_metals_(and_how_many_O_each_has)": "Zn at 2.10 Å (3 O), In at 2.45 Å (5 O)", "Bader_charge_e": -0.43, "spin": 0.42}, {"atom": "O", "its_metals_(and_how_many_O_each_has)": "In at 2.34 Å (4 O)", "Bader_charge_e": -0.32, "spin": 0.54}], "from_the_chosen_site_Å": 2.75, "film's_change": {"furthest_move": "Zn by 1.34 Å", "move_over_0.5_Å": "1 Zn, 1 In and 1 O", "bonds_broken": "2 In–O and 2 Zn–O", "bonds_made": "1 In–O"}, "atoms_within_3.5_Å_xyz": "O 0.47 -0.46 -0.02; O -0.47 0.46 0.02; Zn 0.41 -1.94 1.48; In -1.58 0.87 2.04; In 2.26 -0.29 -1.69; O -0.47 -0.82 2.80; O 1.81 1.68 -2.01; O 2.55 -2.05 -0.62; O -0.32 2.42 2.28; O -2.50 -0.15 -2.22; O -2.10 -2.65 -0.77", "its_own_atoms'_wavenumbers_cm⁻¹": [1170, 445, 260, 212, 172, 122], "highest_filled_Kohn–Sham_level,_where_it's_over_the_valence_edge_and_lies_at_the_defect,_from_the_conduction_edge_eV": {"r²SCAN": -0.99, "HSE06, relaxed": -2.07}, "formation_energy_eV": {"r²SCAN": -0.26, "HSE06": -0.23, "DD-PBE0": -0.73, "HISS": -0.67, "HSE06, relaxed": -0.29}, "of_which_the_images'_correction_in_r²SCAN_eV": 0.08, "to_add_for_a_free_energy_eV": {"against": "0.2 bar of O₂", "100 °C": 0.69}}, {"charge": "−2", "starting_structures": "40", "it_is": "a peroxide ion", "bonds": ["O–O at 1.473 Å"], "its_anions": [{"atom": "O", "its_metals_(and_how_many_O_each_has)": "Zn at 1.97 Å (3 O), In at 2.21 Å (4 O)", "Bader_charge_e": -0.7}, {"atom": "O", "its_metals_(and_how_many_O_each_has)": "In at 2.16 Å (4 O), In at 2.31 Å (5 O)", "Bader_charge_e": -0.69}], "from_the_chosen_site_Å": 2.69, "film's_change": {"furthest_move": "Zn by 1.37 Å", "move_over_0.5_Å": "1 Zn, 2 In and 2 O", "bonds_broken": "4 In–O and 2 Zn–O", "bonds_made": "1 In–O"}, "atoms_within_3.5_Å_xyz": "O 0.63 -0.38 -0.08; O -0.63 0.38 0.08; Zn 0.83 -1.59 1.46; In -1.07 1.18 2.04; In 2.15 -0.07 -1.66; In -2.67 -0.58 -0.43; O -0.03 -0.52 2.88; O -1.59 -2.42 -0.78; O -2.09 0.11 -2.33; O -2.94 0.41 1.50; O 2.93 -1.70 -0.59; O 2.09 1.99 -1.98", "its_own_atoms'_wavenumbers_cm⁻¹": [876, 506, 438, 299, 230, 172], "highest_filled_Kohn–Sham_level,_where_it's_over_the_valence_edge_and_lies_at_the_defect,_from_the_conduction_edge_eV": {"r²SCAN": -0.54, "HSE06": -1.67, "DD-PBE0": -2.94, "HISS": -2.64, "HSE06, relaxed": -1.64}, "formation_energy_eV": {"r²SCAN": -0.3, "HSE06": -0.49, "DD-PBE0": -1.53, "HISS": -1.44, "HSE06, relaxed": -0.61}, "of_which_the_images'_correction_in_r²SCAN_eV": 0.44, "to_add_for_a_free_energy_eV": {"against": "0.2 bar of O₂", "100 °C": 0.75}}], "between_the_charges'_forms_in_r²SCAN_Å": {"0 and −1": 0.3, "0 and −2": 0.5, "−1 and −2": 0.5}, "levels_from_the_conduction_edge_eV": {"(0/−2)": {"r²SCAN": -0.1, "HSE06": -0.34, "DD-PBE0": -0.85, "HISS": -0.77, "HSE06, relaxed": -0.39}, "(0/−1)": {"r²SCAN": -0.15, "HSE06": -0.4, "DD-PBE0": -0.89, "HISS": -0.78, "HSE06, relaxed": -0.46}, "(−1/−2)": {"r²SCAN": -0.05, "HSE06": -0.27, "DD-PBE0": -0.8, "HISS": -0.76, "HSE06, relaxed": -0.31}}, "correlation_energy_U,_the_second_electron's_level_less_the_first's_eV": {"r²SCAN": 0.1, "HSE06": 0.14, "DD-PBE0": 0.08, "HISS": 0.02, "HSE06, relaxed": 0.15}, "stablest_of_these_charges_at_the_conduction_edge,_before_any_hop": {"r²SCAN": "−2", "HSE06": "−2", "DD-PBE0": "−2", "HISS": "−2", "HSE06, relaxed": "−2"}, "those_methods_agree_on_it": true, "note_on_the_runs": "A run of rough relaxations has up to four, with the time of all and the steps of the longest.", "run_times": ["rough r²SCAN relaxations of a search, in our DFT code, 8 runs (168 to 170 atoms): 63 to 1,640 s each on 8 vCPUs (AMD EPYC, Intel Xeon).", "rough r²SCAN relaxations of a search, in our DFT code, 28 runs (168 to 170 atoms): 78 to 2,424 s each on 4 vCPUs (AMD EPYC, Intel Xeon).", "relaxations with a learned potential, and not DFT, 2 runs (170 atoms): 9 s each on one shared H100.", "r²SCAN relaxation and single point, in our DFT code (170 atoms): 463 s on 16 vCPUs (AMD EPYC).", "single points in HSE06, DD-PBE0, HISS, with the search for lower states, in our DFT code, 3 runs (170 atoms): 41 to 180 s each on one H100.", "HSE06 relaxation and single point, in our DFT code, 3 runs (170 atoms): 24 to 90 s each on one H100.", "r²SCAN force constants by finite differences, in our DFT code, 4 runs (168 to 170 atoms): 590 to 711 s each on 8 vCPUs (AMD EPYC, Intel Xeon).", "r²SCAN relaxation and single point, in our DFT code, 3 runs (168 to 170 atoms): 206 to 297 s each on 8 vCPUs (AMD EPYC, Intel Xeon).", "the molecule O₂ in each method, in our DFT code (2 atoms): 46 s on one H200.", "single points in HSE06, DD-PBE0, HISS, with the search for lower states, in our DFT code (168 atoms): 43 s on one H200.", "HSE06 relaxation and single point, in our DFT code (168 atoms): 28 s on one H200.", "single points in r²SCAN, HSE06, DD-PBE0, HISS, with the search for lower states, in our DFT code (168 atoms): 124 s on one H200.", "single points in HSE06, with the search for lower states, in our DFT code (168 atoms): 39 s on one H200."]}